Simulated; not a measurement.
{"formula": "CsCu2PtCl8", "space_group": "R-3", "property": "band gap", "method": {"name": "HSE06, without phonons or spin–orbit coupling", "program": "dft", "known_error": "In our tests HSE06 and r²SCAN disagreed on which magnets are half-metals, as on Co₂MnSi and Co₂FeSi, and we have no test of one spin's gap against measurement."}, "notes": ["HSE06 exaggerates a metal's splitting of the spins, and can make a half-metal of one that really has no such gap, or no moments.", "The calculation keeps the crystal's symmetry, so it could miss a gap that needs orbitals or charges to order, or atoms to pair.", "The remaining notes are on the crystal's structure and ground state.", "r²SCAN binds monovalent Cu in halides too weakly against divalent Cu and the metal, by 0.3 to 0.5 eV for each Cu atom in our tests against measurement. So it makes the real CuCl, CuBr and CuI unstable, and halides with less Cu too stable.", "Without a U, r²SCAN+rVV10 can turn an insulating oxide or halide with moments into a metal.", "r²SCAN+rVV10 can give a metal moments that are too large, or that the real one lacks, and can choose the wrong order."], "caution": "The crystal's structure or ground state is in some doubt; see the notes after the results.", "structure": {"cell": {"a": 6.172, "c": 26.741}, "sites": [["Cs", "3a", 0, 0, 0], ["Cu", "6c", 0, 0, 0.237], ["Pt", "3b", 0, 0, 0.5], ["Cl", "6c", 0, 0, 0.3186], ["Cl", "18f", 0.0196, 0.3196, 0.5509]], "relaxed_in": "r²SCAN+rVV10", "starting_structure": "a calculated one from the Alexandria database"}, "values": {"band_gap_eV": 0.0, "gap_of_one_spin_eV": 2.52, "sizes_of_the_largest_moments_within_atomic_spheres_μB": {"Cu": 0.39, "Pt": 0.11}}, "ground_state": {"method": "r²SCAN+rVV10", "program": "dft", "energy_above_hull_meV_per_atom": 86, "band_gap_eV": 0.0, "band_gap_with_spin_orbit_eV": 0.0, "magnetic_order": "ferromagnetic", "kind_of_order_is_decided_in_this_method": false}, "notes_on_the_results": {"notes": ["It is a half-metal in HSE06: the majority spin has a gap of 2.52 eV, with the Fermi level about 1.4 eV above the gap's lower edge.", "In r²SCAN+rVV10 it is a half-metal too.", "The remaining notes are on the crystal's structure and ground state.", "The crystal's relaxation moved far from the starting structure.", "The magnetic order is undecided, since the lowest states are too close to rank with confidence.", "The ground state's Fermi level lies about 0.1 eV below a gap of about 0.8 eV, with 1 hole between them for every 12 atoms."]}, "run_times": {"this_property": ["HSE06 single point with band energies, 2 runs (12 atoms, 49 k-points, bands at 5 k-points, spin-polarised): 1.9 to 2.0 min each on 16 vCPUs (Intel Xeon).", "PBEsol+U single point, 2 runs (12 atoms, 16 k-points, spin-polarised): 10 to 11 s each on 4 vCPUs (Intel Xeon).", "PBEsol+U search for the lowest filling of the orbitals (12 atoms, 16 k-points, spin-polarised, light settings): 19 s on 4 vCPUs (Intel Xeon).", "Together these used 65 vCPU-minutes."]}}